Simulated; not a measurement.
{"formula": "AgGaGeS4", "space_group": "I-4", "property": "point defect", "of": {"defect": "Ag vacancy"}, "method": {"name": "r²SCAN supercell at one k-point, searched from several starting structures in PBEsol, corrected for its size, and set against HSE06's band edges", "program": "VASP 6.6.1, with our DFT code for the band edges and the permittivity, and pydefect 0.10.1 for the correction", "known_error": "This sort of defect wasn't checked systematically, but donors' levels deeper than 0.1 eV were 0.4 eV from measured ones on average, and anion vacancies' 0.6 eV, and localised holes were up to 0.8 eV too deep; formation energies were 0.5 eV off for Schottky and Frenkel pairs, nearly all in halides, and a like calculation of neutral oxygen vacancies was 0.8 eV off."}, "notes": ["Charges from +1 to −1 were calculated, in a supercell of 56 atoms whose images lie 11.5 Å apart. There, at one mean-value k-point, away from Γ, VASP relaxed eight defect structures with PBEsol, and then, with r²SCAN, the best at each charge that the defect held. A relaxation stops, often at its first step in the second functional, once it is predicted to gain under 4 meV more in the first or 8 meV in the second, and that gain is counted. One that runs out of steps may have up to 50 meV left. The size correction (after Kumagai and Oba) uses a static permittivity of 8.4 to 8.8 by axis.", "The remaining notes are on the crystal's structure and ground state.", "r²SCAN puts Cu's and Ag's filled d levels too high, so such a compound's gap is typically 0.6 to 1.1 eV too narrow, and can close."], "caution": "Some of these results are doubtful; see the notes after them.", "structure": {"cell": {"a": 5.737, "c": 9.675}, "sites": [["Ag", "2a", 0, 0, 0], ["Ga", "2b", 0, 0, 0.5], ["Ge", "2c", 0, 0.5, 0.25], ["S", "8g", 0.2187, 0.2435, 0.3646]], "relaxed_in": "r²SCAN", "starting_structure": "a calculated one from the Alexandria database"}, "values": {"host_band_gap_eV": 3.07, "stable_charges": [0, -1], "further_charges_may_be_stable": true, "transition_levels": [{"charges": "0/-1", "above_valence_band_eV": 0.47, "below_conduction_band_eV": 2.6}], "formation_energy_with_fermi_level_at_valence_band_top_eV": {"+1": 1.14, "0": 1.08, "-1": 1.55}, "formation_energy_with_fermi_level_in_mid_gap_eV": 0.01, "growth_for_these_energies": {"favours_the_defect": "most", "chemical_potentials_from_elements_at_0_K_eV": {"Ag": -0.51}, "in_equilibrium_with": ["elemental S", "solid GeS₂ from the Materials Project", "solid Ga₂S₃ from the Materials Project"]}, "opposite_growth": {"chemical_potentials_from_elements_at_0_K_eV": {"Ag": 0.0}, "in_equilibrium_with": ["elemental Ag"], "adds_to_formation_energy_eV": 0.51}, "unpaired_electrons": {"0": 1, "-1": 0}}, "ground_state": {"method": "r²SCAN", "program": "our DFT code", "energy_above_hull_meV_per_atom": 0, "magnetic_order": "none"}, "notes_on_the_results": {"notes": ["Aligned by the mean electrostatic potential, HSE06's valence-band top lies 0.52 eV below r²SCAN's, and its conduction-band bottom 0.22 eV above r²SCAN's, whose gap is 2.33 eV with the supercell's settings. Unless it is said below, a deep level stays put while those edges move, so its depth changes by that edge's shift.", "At the level (0/−1) the hole is localised on a single Ag (one with 4 S neighbours), though it is at the point of spreading. Its energy is taken from the orbital that it empties, in the distorted cell with that orbital filled, since r²SCAN would spread it out, and moves with the valence-band top from r²SCAN to HSE06. In our tests holes that spread this far over their neighbours came out 0.2 to 0.3 eV too deep in a cell of the usual size. It isn't known whether the defect can turn positive, since no starting structure put a second hole into the first one's distortion.", "At a charge of −1, its 4 nearest S (at first 2.55 Å away) move about 0.15 Å inwards. At a charge of 0 the defect has the localised hole. 39% of its orbital is on one Ag, with 41% in all on four S nearby. The Ag's 4 bonds to S, of 2.55 Å, shorten by 0.05 Å.", "At a charge of +1 it or the atoms near it can rearrange, but the best such structure that was found misses being stable by 0.06 eV where it comes nearest: one S atom nearby moves 1.1 Å, and then has 1 S at 2.09 Å and 1 Ga at 2.34 Å, while one other S atom moves 0.9 Å.", "The following capture's numbers are only for information, and aren't settled, since the carrier is loosely trapped, and in GaN such a one's emission came out 0.8 eV too low. At a charge of 0 the defect can capture an electron from the conduction-band bottom, which frees 2.60 eV. The atoms then move, by 2.8 amu^½ Å in mass-weighted distance, and give 0.35 eV to phonons, so the emission peaks at 2.26 eV. Of that relaxation, 0.11 eV is the correction for the cell's size, mostly for the ions' polarisation beyond it. The motion and its forces are only those within the cell. By the forces that set off that motion, the phonons' mean energy is 33 meV, and so the Huang–Rhys factor is 10. That makes the band 0.25 eV wide at half its height in the cold, and 0.34 eV at 300 K. The two states' parabolas cross 3.7 eV up, which is the classical barrier to capture without light. Any error in HSE06's gap passes into these energies.", "With the Fermi level at the valence-band top, Ga on Ag's site and a distant vacancy of Ga together cost 0.9 eV less, so there this vacancy may turn into such a pair.", "With the Fermi level less than 1.53 eV below the conduction-band bottom its energy is below zero, so it would form until it had pushed the Fermi level back.", "Only the nearest neighbours are listed, so longer bonds may be left out. HSE06 often makes so wide a gap too narrow, by a few tenths of an eV or, in the widest, by over 2 eV, so levels may lie further from one edge or both than is given, and one just inside the true gap may be missed. The edges' error also passes into the formation energies of charged states, and of those with a shallow or localised carrier.", "The remaining notes are on the crystal's structure and ground state.", "Learned potentials relaxed some other structures of this formula and put them higher, and DFT didn't calculate them, so one may still be lower."]}, "run_times": {"this_property": ["Our DFT code, r²SCAN single point (7 atoms, 4×4×4 k-mesh): 5 s on 4 vCPUs (AMD EPYC).", "Our DFT code, HSE06 single point with band energies (7 atoms, 4×4×4 k-mesh, bands at 3 k-points): 47 s on 16 vCPUs (AMD EPYC).", "Our DFT code, r²SCAN single point with band energies (7 atoms, 5×5×5 k-mesh, bands at 4 k-points): 8 s on 4 vCPUs (AMD EPYC).", "Our DFT code, r²SCAN DFPT Γ-point phonons, permittivity and Born charges with their ground state (7 atoms, 5×5×5 k-mesh, further k-points of its own for the field's response): 24 s on 16 vCPUs (AMD EPYC).", "pydefect, finite-size charge corrections, 11 runs: 2 to 4 s each on 4 vCPUs, summing to 27 s.", "Its runs, timed or not, include those on the perfect crystal, and any on an element, but not those behind its hull of competing phases."]}}